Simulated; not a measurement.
{"film": "amorphous Ga–Zn oxide (Ga:Zn = 1:2)", "defect": "an oxygen vacancy", "method": "Plane-wave PAW DFT in VASP 6.6.1, with the potentials In_d, Ga_d_GW, Zn, O and H, at 450 eV, in a periodic amorphous cell of about 72 metal atoms, made self-consistent at the one k-point (¼, ¼, ¼). Each run begins with a rough one in PBEsol, which in a charged cell gives a BRMIX warning, as it starts from neutral atoms. Every run is a single point at a structure that r²SCAN relaxed in our DFT code, in a cell that a learned potential had quenched. A defect's structure is a minimum from a search about one site. It needn't be the lowest there, nor its charge the stable one. The cell has one defect for about 100 O, and a uniform background cancels any charge. Its O are matched to the perfect film's by the least movement, which also names any vacant site, and a distance from the defect is from the nearest of that site and its H. r²SCAN and LAK are meta-GGAs, and HSE06 is a screened hybrid. A shift is a core electron's binding energy, as XPS sees it, less its element's mean in the perfect cell. An initial-state shift has no hole, and is that of the depth of r²SCAN's 1s level, for the metals too. A shift with the hole comes from the cost in total energy of taking an electron from one atom's O 1s, In 3d, Ga 2p or Zn 2p shell and out of the cell, while the valence electrons relax, without spin, and the atoms and the other core electrons are held. That cost less the 1s level's depth is set against its mean over eight O, or two atoms of that metal, drawn at random from the perfect cell, and the difference is added to the initial-state shift. A defect's cell is aligned with the perfect one on the levels of the half of the atoms that lie furthest from the defect. The atoms described are any hydroxyl's O, the nearest metal to any H on metal and, where electrons are trapped, the nearby metal or pair of metals whose spheres gain most s electrons in r²SCAN. Beside an H, those must also match the metals that hold the electrons in our DFT code. If that leaves no O or no metal, the most changed one is added, which is that within 4 Å whose 1s level the defect moves most, up or down. In, Ga and Zn count as bonded to O within 2.65, 2.35 and 2.5 Å, and to H within 2.45, 2.2 and 2.25, and H to O within 1.3.", "film's_making": "The film is modelled by 7 cubic, periodic and stoichiometric cells of 156 atoms, with no surface and no hydrogen of their own. A learned potential cooled each from a melt, at 30 K/ps from 1,900 to 700 K, at no pressure. Most compositions were cooled more slowly, but those like this one then tend to crystallise. 1 more of this film's cells was dropped for beginning to crystallise. r²SCAN relaxed the cells to zero pressure, though a cube keeps a shear stress of about 1 GPa, and aged them: it put a vacancy (neutral, and +2) or a proton at each O, or a hydride beside each metal atom, relaxed, undid that and relaxed again, and kept any form that was over 0.04 eV lower with no O–O or metal–metal bond. A wider search can still find lower ones. A sputtered or ALD film isn't made so, and its structure may differ.", "known_errors": "An initial-state shift can have the wrong sign beside a defect: in our first 450 or so defects, r²SCAN's hole added 0.4 to 1.0 eV at a hydroxyl, and took 0.3 to 1.0 eV from a metal with trapped electrons, 0.2 ± 0.1 from a hydride's metal and 0.1 ± 0.2 from an O beside a vacancy. Beside a charged defect that was alone, with no free carriers, the shifts would be roughly 0.2 eV higher for each positive charge and lower for each negative one, which can be 100% of them, and that isn't added. The few drawn atoms leave the zero of the shifts with a hole unsure by about 0.04 eV, or 8% of a shift of 0.5 eV. In five defects' cells, a cutoff of 600 eV or four k-points moved r²SCAN's shifts by at most 0.01 eV, or 2% of their mean size. Between gases, such shifts were within about 5% of those of PySCF with all electrons, though each metal had only two or three gases. No larger cell was tried, and no second code has repeated a film.", "lab_check": "Against hydroxyls' measured O 1s shifts in eight crystalline hydroxides and oxyhydroxides, r²SCAN's were 14% (0.16 eV) off on average, mostly too small, which passes our bar of 25%. LAK's and HSE06's were 12% off. In amorphous InGaZnO₄, ZnGa₂O₄ and ZnAl₂O₄, seven separations of O 1s from a metal's line, less the same in that metal's own oxide, were 92% (0.23 eV) off in r²SCAN, which misses that bar, though the sources themselves scatter by 0.1 to 0.3 eV. The shifts of metal–metal bonds in GaSe and InSe had the right sign and were 33% too small, but are too few for a test. No shift at a vacancy or a hydride was checked.", "series": "XPS shifts: oxygen vacancies in amorphous Ga–Zn oxide (Ga:Zn = 1:2)", "cell": {"name": "cell 5, site 116", "atoms_with_no_defect": "Ga24 Zn48 O84", "side_Å": 12.67, "film's_density_g/cm³": 5.14}, "charge": "+2", "metals_about_the_vacant_site_in_the_perfect_film": "GaZn3", "atoms_within_4_Å_of_the_defect_or_described_below,_by_their_numbers_in_this_cell,_xyz_in_Å": "the vacant site: 0.00 0.00 0.00; O 139: -1.02 1.76 -0.03; Zn 47: 0.39 -1.91 0.74; O 141: 1.03 0.45 1.79; Ga 13: -2.02 0.43 -1.01; Zn 56: 2.32 0.83 0.35; Zn 58: -0.05 1.98 1.78; O 113: 1.54 1.86 -1.18; O 116: 0.14 -2.60 -1.00; O 95: -2.45 -1.30 -0.41; Zn 46: 0.81 0.68 -2.66; O 115: -1.11 0.39 -2.63; O 134: -1.06 -1.89 2.09; Ga 20: -0.05 2.93 -1.07; Zn 42: -1.25 -0.21 3.11; O 81: 3.28 -0.82 -0.31; O 111: 1.79 -2.04 2.16; Zn 52: -1.71 -2.55 -1.68; Zn 67: -2.93 1.78 1.30; O 109: -1.77 1.65 2.78; Ga 2: 1.83 -0.41 3.25; O 130: -3.63 1.00 -0.29; O 151: 2.18 -0.56 -3.12; Zn 43: -2.77 -2.45 1.36", "about_this_form": ["A wider search in r²SCAN has since found a lower form at this site and charge.", "The film doesn't go back once this defect is undone, so its changes include a lasting rearrangement."], "atoms": [{"line": "O 1s of atom 115", "is": "the most changed O within 4 Å", "neighbours_(and_how_many_O_each_metal_has)": "Ga at 1.85 Å (4 O), Ga at 1.90 Å (4 O), Zn at 1.94 Å (4 O)", "from_the_defect_Å": 2.88, "in_the_perfect_film": "Ga at 1.86 Å (4 O), Ga at 1.88 Å (5 O), Zn at 1.96 Å (4 O)", "moved_from_there_Å": 0.13, "initial-state_shift_in_r²SCAN_eV": 0.82, "of_which_the_change_from_the_perfect_film_eV": 0.68, "shift_with_the_hole_eV": {"r²SCAN": 0.83, "LAK": 0.86, "HSE06": 0.88}}, {"line": "Zn 2p of atom 47", "is": "the most changed metal within 4 Å", "neighbours": "O at 1.89, 1.98 and 1.99 Å; nearest metal Zn at 2.72 Å", "from_the_defect_Å": 2.09, "in_the_perfect_film": "O at 1.92, 1.96, 2.01 and 2.09 Å; nearest metal Zn at 2.75 Å", "moved_from_there_Å": 0.23, "initial-state_shift_in_r²SCAN_eV": 0.95, "of_which_the_change_from_the_perfect_film_eV": 0.92, "shift_with_the_hole_eV": {"r²SCAN": 0.98, "LAK": 1.04, "HSE06": 1.04}}], "other_atoms_within_4_Å": {"columns": "the atom (and its neighbours), its distance from the defect in Å, its initial-state shift in r²SCAN, and the change in that from the perfect film, in eV", "rows": ["O 139 (Ga2Zn2) 2.03 0.74 0.67", "O 141 (GaZn2, was GaZn3) 2.11 0.36 0.27", "Ga 13 (4 O, was 5 O) 2.30 0.78 0.58", "Zn 56 (4 O) 2.49 0.25 0.18", "Zn 58 (4 O, was 5 O) 2.66 0.44 0.56", "O 113 (Ga2Zn2) 2.69 1.16 0.34", "O 116 (GaZn2) 2.79 0.42 0.34", "O 95 (Ga2Zn2) 2.80 0.08 0.17", "Zn 46 (4 O) 2.86 0.57 0.21", "O 134 (Zn4) 3.01 0.28 0.26", "Ga 20 (4 O) 3.12 0.71 0.37", "Zn 42 (4 O) 3.36 0.46 0.14", "O 81 (GaZn3) 3.40 0.32 0.03", "O 111 (GaZn3) 3.47 0.25 0.07", "Zn 52 (4 O) 3.50 -0.10 0.02", "Zn 67 (4 O) 3.67 0.49 0.22", "O 109 (Zn4) 3.68 0.48 0.30", "Ga 2 (4 O, was 5 O) 3.75 0.61 0.17", "O 130 (Ga2Zn2) 3.77 0.05 0.21", "O 151 (GaZn3) 3.85 0.37 -0.30", "Zn 43 (4 O) 3.94 0.03 -0.09"]}, "initial-state_shifts_in_r²SCAN_of_the_cell's_83_O": {"mean_change_from_the_perfect_film_of_the_12_within_4_Å_eV": 0.25, "greatest_eV": {"here": 1.16, "at_the_same_sites_in_the_perfect_film": 0.82}, "number_over_+0.8_eV": {"here": 2, "at_the_same_sites_in_the_perfect_film": 1}}, "rough_addition_to_the_shifts_beside_the_defect_if_it_were_alone,_with_no_background_or_free_carriers,_as_a_point_charge_in_the_film's_calculated_static_permittivity_eV": 0.5, "mean_seconds_for_one_hole_on_16_vCPUs,_with_the_last_two_starting_from_r²SCAN's_orbitals": {"the start in PBEsol": 192, "r²SCAN": 226, "LAK": 246, "HSE06": 2188}, "run_times": ["r²SCAN ground state, with core levels and field gradients, in VASP, 2 runs (155 to 156 atoms): 452 to 606 s each on 16 vCPUs (AMD EPYC, Intel Xeon).", "single points with a core hole in r²SCAN, then LAK, then HSE06, in VASP, 2 runs (155 atoms): 2,119 to 3,587 s each on 16 vCPUs (AMD EPYC, Intel Xeon).", "LAK ground state, with core levels and field gradients, in VASP (155 atoms): 1,017 s on 16 vCPUs (AMD EPYC).", "HSE06 ground state, with core levels and field gradients, in VASP (155 atoms): 1,846 s on 16 vCPUs (AMD EPYC)."]}